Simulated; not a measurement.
{"formula": "Rb2PdI2Cl4", "space_group": "I4/mmm", "property": "spin–orbit splittings at the band edges", "method": {"name": "r²SCAN with spin–orbit coupling", "program": "dft", "known_error": "In our tests on 11 semiconductors with no atom heavier than tellurium, r²SCAN's split-off energies were typically 5% under the measured ones (in Carrier and Wei, arXiv:cond-mat/0403409), while its gaps are usually too narrow, and its spin splittings have had only one test against measurement (Sakano et al., arXiv:1205.3005)."}, "notes": ["The bands, and so the gap, were made self-consistent with spin–orbit coupling, with no atom moved.", "The crystal has an inversion, which with time reversal keeps every level twofold, so no band's spins are split.", "Coordinates of k are in the reciprocal axes of the conventional cell.", "The remaining notes are on the crystal's structure and ground state.", "With spin–orbit coupling a gap in r²SCAN+rVV10 is usually too narrow, so it needn't be nearer the real one than the gap without."], "caution": "The crystal's structure or ground state is in some doubt; see the notes after the results.", "values": {"r²SCAN_gap_without_the_coupling_eV": 0.74, "r²SCAN_gap_with_the_coupling_eV": 0.51, "valence_top_at": "Γ", "conduction_bottom_at": "zone-boundary point k = (0, 0, 1)", "valence_spin_splitting_meV": 0, "valence_spin_splitting_coefficient_α_eV_Å": 0, "conduction_spin_splitting_meV": 0, "conduction_spin_splitting_coefficient_α_eV_Å": 0}, "structure": {"cell": {"a": 7.926, "c": 8.731}, "sites": [["Rb", "4d", 0, 0.5, 0.25], ["Pd", "2a", 0, 0, 0], ["I", "4e", 0, 0, 0.337], ["Cl", "8h", 0.2063, 0.2063, 0]], "relaxed_in": "r²SCAN+rVV10", "starting_structure": "a calculated one from the Open Quantum Materials Database"}, "ground_state": {"method": "r²SCAN+rVV10", "program": "dft", "energy_above_hull_meV_per_atom": 4, "magnetic_order": "none"}, "notes_on_the_results": {"notes": ["Without the coupling, the valence edge at Γ has three levels within 156 meV. With it, the second pair of levels there lies 195 meV lower than the first, and the third 710 meV lower. The closest fit to one threefold level has a split-off energy of 599 meV. That doesn't count as a value, since the fit misses one of the levels by 51 meV.", "Without the coupling, the conduction edge isn't a threefold level that lies clear of the other bands, so it gets no split-off energy.", "The remaining notes are on the crystal's structure and ground state.", "In our tests on compounds of Rh, Ir, Pd, Pt or Au with oxygen or a halogen, so narrow a gap in r²SCAN+rVV10 was typically 45 to 65% narrower than HSE06's, which may itself be too wide."]}, "run_times": {"this_property": ["r²SCAN single point, 2 runs (9 atoms): 8 s (32 k-points) and 16 s (192 k-points) on 4 vCPUs (Intel Xeon).", "r²SCAN single point with band energies, 2 runs (9 atoms, 5×5×5 k-mesh): 14 s (bands at 11 k-points) and 19 s (bands at 61 k-points) on 4 vCPUs (Intel Xeon).", "r²SCAN+SOC single point with band energies (9 atoms, 75 k-points, with a search for the band edges over many further k-points): 14 s on 16 vCPUs (Intel Xeon).", "Together these used 7.5 vCPU-minutes."]}}